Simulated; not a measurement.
{"formula": "Ho2AlSi2", "space_group": "Immm", "property": "surface energy and work function", "of": {"face": "(0 1 1)", "termination": "half a plane of Al, with HoSi at 1.37 Å beneath it as cut"}, "method": {"name": "r²SCAN on a slab", "program": "our DFT code", "known_error": "In our r²SCAN tests, work functions were 0.2 eV too low on average and up to 0.7 (37 faces of 16 crystals), and five elements' mean surface energies within 21% of measurement; compounds' are untested."}, "notes": ["The surface stress is rough: in our test on one face of a metal, it went from 0.8 to 1.9 N/m with the mesh and the thickness.", "The cut leaves half of one plane on each side, and a face that ends in a whole plane can have very different values.", "The cut breaks 19.1 Ho–Al (3.22 to 3.37 Å), 9.5 Al–Si (2.61 Å), 9.5 Ho–Ho (3.55 Å) and 9.5 Ho–Si (3.00 Å) bonds per nm², for the two new faces together.", "The slab is bare and stoichiometric. A learned potential (PET-OMat) chose its cut and starting positions, from which r²SCAN relaxed it. A reconstruction may have been missed, and no other thickness was tried.", "The remaining notes are on the crystal's structure and ground state.", "Ho is calculated as trivalent, with its 4f electrons held in the core, so their moment and levels are left out. Its PAW file is pslibrary's, regenerated with an added f projector that was set by agreement with VASP."], "structure": {"cell": {"a": 4.053, "b": 5.665, "c": 8.663}, "sites": [["Ho", "4i", 0, 0, 0.2894], ["Al", "2b", 0, 0.5, 0.5], ["Si", "4g", 0, 0.2898, 0]], "relaxed_in": "r²SCAN", "starting_structure": "a measured one from the Crystallography Open Database", "slab": {"atoms": 30, "thickness_A": 14.2, "surface_cell": {"a": 5.56, "b": 7.98, "gamma": 71.0}}}, "values": {"surface_energy_J_per_m2": 1.31, "work_function_eV": 3.9, "tensile_surface_stress_averaged_over_directions_N_per_m": 0.8, "outer_atoms_move_out_from_slab_middle_A": {"Al": -0.32}}, "ground_state": {"method": "r²SCAN", "program": "our DFT code", "energy_above_hull_meV_per_atom": 0, "magnetic_order_without_4f_moments": "none"}, "notes_on_the_results": {"notes": ["Another cut of this face gives 1.29 J/m²."]}, "run_times": {"this_property": ["The learned potential PET-OMat, first guess at the structure, which DFT may not use (5 atoms): 8 s on 4 vCPUs (Intel Xeon).", "The learned potential PET-OMat, screening and relaxations of candidate slabs, 3 runs (at most 112 atoms): from 25 s (1 face) to 81 s (12 faces) on 16 vCPUs, summing to 2.2 min.", "Our DFT code, r²SCAN relaxation in a fixed cell, 4 runs (cell with vacuum): from 19 s (20 atoms, 63 k-points, 4 steps) to 47 s (30 atoms, 35 k-points, 4 steps) on 16 vCPUs (AMD EPYC), summing to 2.2 min.", "Our DFT code, r²SCAN single point, 4 runs: from 23 s (5 atoms, 14×14×14 k-mesh) to 5.5 min (30 atoms, 70 k-points, cell with vacuum) on 4 vCPUs, summing to 7.7 min.", "Our DFT code, r²SCAN single point, 4 runs: from 19 s (15 atoms, 196 k-points, cell with vacuum) to 57 s (30 atoms, 70 k-points, cell with vacuum) on 16 vCPUs (AMD EPYC), summing to 2.2 min.", "Together these used 2.3 vCPU-hours.", "These runs were for 4 cuts of its faces together."]}}